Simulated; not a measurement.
{"material": "amorphous B₂O₃ on GaSb", "family": "amorphous insulators on silicon, germanium and other cubic channels", "design": {"channel": "GaSb", "host": "B", "guest": "B", "share": 0.3, "nitrogen": 0}, "what": "one periodic stack of amorphous B₂O₃ and GaSb(001), with two interfaces", "formula": "Ga48B80O132Sb40", "method": "A stack is periodic, with two abrupt interfaces on GaSb(001), and has no native oxide, interlayer, hydrogen or fixed charge. Both of the channel's faces end in Ga. The insulator has just enough extra anions to take the electrons of the faces' cut bonds. The insulator was melted and quenched between the faces by the learned potential PET-MAD, with every mass set to 25 u, under restraints that keep the channel whole, its back bonds free of anions, the anions apart and the film unpolarised. Then r²SCAN relaxed it for up to about eight steps at one k-point, with the channel's inner planes held, and lined up the two sides by the potentials at their atoms. The insulator's edges are medians over 6 cells of the glass alone, which PET-MAD quenched and r²SCAN relaxed. They are from PBE0 with 1/ε∞ of exact exchange, in one snapshot of PET-MAD's zero-point and 300 K vibrations. The channel's edges are HSE06's at r²SCAN's lattice, with the valence edge raised as spin–orbit coupling raises r²SCAN's. The code is our DFT code, but for the channel's lattice and spin–orbit shift and the glass's ε∞, which are VASP's.", "check_against_measurements": {"summary": "This method failed its check, against internal photoemission from one group on 12 channels and photoemission from seven groups on silicon. Between channels, a change in the insulator's conduction edge over the channel's valence edge was 0.68 eV off (root mean square), where 0.5 was allowed and predicting no change gives 0.70. A change of insulator was 0.69 eV off for electrons, against 0.64, and 0.87 for holes, against 0.92. Without silica, both were about twice as far off as predicting no change. Against internal photoemission, the conduction edges of insulators other than silica lay 0.5 eV too low on silicon, on average, and 0.5 eV too high on germanium. Barriers for holes were 0.7 eV too high on average, and Al₂O₃'s and HfO₂'s on silicon 0.9 to 2.3 eV too high. Nine of the alloy channels weren't compared, SiGe among them. The channel's gap, which the barrier for electrons subtracts, is unchecked, as are the density, the permittivity and the bonds.", "properties": {}}, "caveats": ["The potential feels no long-range field, and it sets where the ions near the interface end up, and so the interface's dipole. Melting eight pairs again in r²SCAN moved their mean barriers by up to 0.7 eV, and the standard errors leave that out.", "A stack has a gap if r²SCAN gives it over 0.3 eV at its one k-point. The others are averaged in, and the mean is unsound if they are the majority.", "By our own rule, a cell is partly crystallised if its cations' strongest Bragg peak is over half a perfect crystal's. Glassy ones have 0.15 to 0.4 of it, and some lie between.", "The hybrid's gaps of these glasses can miss those of real films by about 2 eV either way. Silica's is 9.9 eV against a measured 8.9 (Afanas'ev and Stesmans, 2000)."], "this_stack": {"electron_barrier_ev": 3.359, "hole_barrier_ev": 6.508, "r2scan_gap_at_one_k_point_ev": 1.19}, "mean_of_all_stacks": {"electron_barrier_ev": 4.149, "hole_barrier_ev": 5.718, "percent_with_a_gap": 80.0}, "partly_crystallised": false, "strongest_bragg_peak_of_the_cations": 0.124, "mean_atom_of_the_channel_faces": {"bonds_to_insulator_anions": 2.0, "bonds_to_insulator_cations": 0.062, "bonds_along_the_face": 0.0, "share_with_under_four_bonds": 0.0}, "largest_force_left_ev_angstrom": 0.584, "quench_ps": 14.1, "structure_from_learned_potential": {"lattice_angstrom": [[12.272, 0.0, 0.0], [0.0, 12.272, 0.0], [0.0, 0.0, 36.369]], "sites_fractional": [["Ga", 0.0118, 0.9832, 0.4147], ["Ga", 0.2565, 0.2867, 0.4226], ["Ga", 0.9982, 0.4933, 0.4262], ["Ga", 0.2776, 0.7313, 0.421], ["Ga", 0.525, 0.0371, 0.421], ["Ga", 0.7323, 0.2095, 0.4262], ["Ga", 0.4965, 0.4743, 0.4176], ["Ga", 0.7964, 0.7832, 0.4261], ["Sb", 0.1211, 0.383, 0.3776], ["Sb", 0.3678, 0.1333, 0.3824], ["Sb", 0.1418, 0.8573, 0.3779], ["Sb", 0.3882, 0.614, 0.3748], ["Sb", 0.6419, 0.3639, 0.3814], ["Sb", 0.8792, 0.1214, 0.3803], ["Sb", 0.6319, 0.8774, 0.3848], ["Sb", 0.8847, 0.632, 0.3827], ["Ga", 0.9997, 0.2503, 0.3381], ["Ga", 0.2511, 0.0013, 0.3384], ["Ga", 0.0027, 0.7502, 0.337], ["Ga", 0.2497, 0.4997, 0.336], ["Ga", 0.5009, 0.2519, 0.3393], ["Ga", 0.751, 0.9998, 0.3387], ["Ga", 0.5068, 0.7551, 0.3384], ["Ga", 0.7534, 0.505, 0.3399], ["Sb", 0.125, 0.125, 0.2952], ["Sb", 0.375, 0.375, 0.2952], ["Sb", 0.125, 0.625, 0.2952], ["Sb", 0.375, 0.875, 0.2952], ["Sb", 0.625, 0.125, 0.2952], ["Sb", 0.875, 0.375, 0.2952], ["Sb", 0.625, 0.625, 0.2952], ["Sb", 0.875, 0.875, 0.2952], ["Ga", 0.0, 0.0, 0.2531], ["Ga", 0.25, 0.25, 0.2531], ["Ga", 0.0, 0.5, 0.2531], ["Ga", 0.25, 0.75, 0.2531], ["Ga", 0.5, 0.0, 0.2531], ["Ga", 0.75, 0.25, 0.2531], ["Ga", 0.5, 0.5, 0.2531], ["Ga", 0.75, 0.75, 0.2531], ["Sb", 0.125, 0.375, 0.2109], ["Sb", 0.375, 0.125, 0.2109], ["Sb", 0.125, 0.875, 0.2109], ["Sb", 0.375, 0.625, 0.2109], ["Sb", 0.625, 0.375, 0.2109], ["Sb", 0.875, 0.125, 0.2109], ["Sb", 0.625, 0.875, 0.2109], ["Sb", 0.875, 0.625, 0.2109], ["Ga", 0.0, 0.25, 0.1687], ["Ga", 0.25, 0.0, 0.1687], ["Ga", 0.0, 0.75, 0.1687], ["Ga", 0.25, 0.5, 0.1687], ["Ga", 0.5, 0.25, 0.1687], ["Ga", 0.75, 0.0, 0.1687], ["Ga", 0.5, 0.75, 0.1687], ["Ga", 0.75, 0.5, 0.1687], ["Sb", 0.125, 0.125, 0.1265], ["Sb", 0.375, 0.375, 0.1265], ["Sb", 0.125, 0.625, 0.1265], ["Sb", 0.375, 0.875, 0.1265], ["Sb", 0.625, 0.125, 0.1265], ["Sb", 0.875, 0.375, 0.1265], ["Sb", 0.625, 0.625, 0.1265], ["Sb", 0.875, 0.875, 0.1265], ["Ga", 0.0013, 0.0018, 0.0853], ["Ga", 0.2494, 0.249, 0.0854], ["Ga", 0.0069, 0.4978, 0.0829], ["Ga", 0.2469, 0.7544, 0.0857], ["Ga", 0.5142, 0.9867, 0.0864], ["Ga", 0.747, 0.2505, 0.0832], ["Ga", 0.5003, 0.4996, 0.0845], ["Ga", 0.7537, 0.7453, 0.0836], ["Sb", 0.1391, 0.3778, 0.0405], ["Sb", 0.3855, 0.1176, 0.0517], ["Sb", 0.1246, 0.8786, 0.0435], ["Sb", 0.3761, 0.6339, 0.0463], ["Sb", 0.6168, 0.3723, 0.0413], ["Sb", 0.8872, 0.1322, 0.0431], ["Sb", 0.642, 0.8763, 0.0401], ["Sb", 0.8819, 0.6251, 0.0403], ["Ga", 0.9918, 0.2786, 0.9999], ["Ga", 0.2636, 0.0048, 0.0082], ["Ga", 0.989, 0.773, 0.9996], ["Ga", 0.2604, 0.5153, 0.0005], ["Ga", 0.4902, 0.2317, 0.0031], ["Ga", 0.7917, 0.9873, 0.0004], ["Ga", 0.5239, 0.7293, 0.0054], ["Ga", 0.7698, 0.4772, 0.0033], ["O", 0.606, 0.2673, 0.5604], ["B", 0.1069, 0.8366, 0.7176], ["B", 0.6058, 0.8866, 0.6674], ["O", 0.2911, 0.2343, 0.7424], ["B", 0.3098, 0.7426, 0.5947], ["B", 0.2386, 0.1476, 0.8954], ["B", 0.8228, 0.7123, 0.6361], ["O", 0.2135, 0.97, 0.6564], ["B", 0.2453, 0.4733, 0.5515], ["O", 0.7356, 0.0692, 0.6475], ["B", 0.9727, 0.9482, 0.9502], ["O", 0.1424, 0.2227, 0.5276], ["B", 0.7612, 0.8719, 0.7132], ["B", 0.4246, 0.5028, 0.9404], ["O", 0.0561, 0.0163, 0.9621], ["B", 0.4807, 0.8938, 0.7161], ["B", 0.3606, 0.4744, 0.4617], ["B", 0.0637, 0.5564, 0.5652], ["O", 0.3449, 0.9763, 0.7999], ["O", 0.9063, 0.7352, 0.6593], ["O", 0.0546, 0.742, 0.9561], ["B", 0.8712, 0.6059, 0.5509], ["O", 0.2343, 0.1001, 0.49], ["B", 0.658, 0.7947, 0.6121], ["O", 0.5334, 0.5288, 0.9384], ["B", 0.4488, 0.5048, 0.5508], ["B", 0.6737, 0.1484, 0.9653], ["B", 0.3488, 0.193, 0.7711], ["O", 0.3155, 0.6404, 0.6887], ["O", 0.4594, 0.8999, 0.5292], ["O", 0.7257, 0.4872, 0.8299], ["O", 0.3355, 0.223, 0.6797], ["B", 0.1895, 0.0327, 0.4645], ["O", 0.7086, 0.2561, 0.9616], ["B", 0.0113, 0.9208, 0.536], ["O", 0.1928, 0.2773, 0.4673], ["O", 0.8227, 0.5262, 0.5725], ["B", 0.2735, 0.2303, 0.8364], ["O", 0.2151, 0.4503, 0.7979], ["O", 0.5592, 0.7362, 0.8989], ["B", 0.813, 0.6546, 0.7713], ["O", 0.0701, 0.9237, 0.864], ["O", 0.5893, 0.8633, 0.6316], ["O", 0.0891, 0.2657, 0.5863], ["O", 0.3411, 0.5295, 0.5551], ["B", 0.1901, 0.2035, 0.4941], ["B", 0.0348, 0.0307, 0.5926], ["O", 0.2378, 0.365, 0.5588], ["O", 0.77, 0.2375, 0.7471], ["O", 0.4824, 0.402, 0.5433], ["O", 0.4531, 0.7786, 0.7099], ["O", 0.5515, 0.5736, 0.6216], ["B", 0.4089, 0.0064, 0.7711], ["O", 0.8588, 0.355, 0.9865], ["O", 0.3356, 0.2277, 0.806], ["O", 0.2503, 0.0724, 0.7117], ["B", 0.1792, 0.5662, 0.4667], ["O", 0.4841, 0.5925, 0.8629], ["O", 0.3759, 0.4767, 0.9724], ["O", 0.3879, 0.7898, 0.8036], ["O", 0.365, 0.3904, 0.4346], ["B", 0.5933, 0.4693, 0.6245], ["B", 0.7307, 0.5982, 0.8305], ["O", 0.1451, 0.6013, 0.9874], ["B", 0.3525, 0.189, 0.6441], ["O", 0.2147, 0.3198, 0.8466], ["O", 0.6155, 0.6244, 0.9897], ["O", 0.2066, 0.8894, 0.7159], ["B", 0.697, 0.1486, 0.6242], ["B", 0.2911, 0.1766, 0.7098], ["O", 0.0573, 0.5269, 0.6018], ["B", 0.3552, 0.9104, 0.4555], ["O", 0.3567, 0.2508, 0.9804], ["B", 0.7696, 0.9508, 0.7764], ["B", 0.3855, 0.5837, 0.8814], ["B", 0.0909, 0.2921, 0.6224], ["O", 0.7808, 0.7281, 0.4721], ["B", 0.7127, 0.2362, 0.5655], ["B", 0.3016, 0.5115, 0.7878], ["O", 0.902, 0.8988, 0.4413], ["O", 0.9027, 0.7, 0.7548], ["O", 0.8035, 0.3237, 0.8049], ["B", 0.3836, 0.7135, 0.6978], ["B", 0.4902, 0.7935, 0.9184], ["O", 0.8809, 0.409, 0.8571], ["O", 0.2673, 0.5018, 0.4791], ["O", 0.7609, 0.4267, 0.7518], ["O", 0.7841, 0.267, 0.4682], ["B", 0.2162, 0.6856, 0.8932], ["O", 0.0442, 0.2266, 0.6483], ["O", 0.2051, 0.6456, 0.928], ["B", 0.296, 0.1968, 0.9568], ["O", 0.1546, 0.5359, 0.5454], ["O", 0.796, 0.6053, 0.632], ["O", 0.4096, 0.8703, 0.9111], ["O", 0.1445, 0.018, 0.5982], ["B", 0.972, 0.8996, 0.8802], ["B", 0.5607, 0.6306, 0.5886], ["B", 0.3932, 0.8741, 0.9493], ["O", 0.852, 0.4126, 0.5017], ["O", 0.6654, 0.6592, 0.8528], ["O", 0.6146, 0.7264, 0.5871], ["O", 0.0397, 0.2626, 0.9522], ["O", 0.6115, 0.1378, 0.4393], ["O", 0.7103, 0.8381, 0.5209], ["B", 0.2774, 0.6283, 0.6507], ["B", 0.3187, 0.8735, 0.8121], ["B", 0.9692, 0.1442, 0.6464], ["O", 0.7345, 0.1525, 0.5893], ["O", 0.1515, 0.0886, 0.9092], ["O", 0.9812, 0.6109, 0.5484], ["O", 0.1978, 0.5586, 0.6463], ["O", 0.4417, 0.9803, 0.4688], ["O", 0.8655, 0.2901, 0.9247], ["O", 0.4447, 0.2164, 0.6266], ["O", 0.9649, 0.912, 0.5023], ["B", 0.9367, 0.8146, 0.6828], ["O", 0.4837, 0.6404, 0.7797], ["O", 0.4555, 0.9275, 0.7493], ["B", 0.1318, 0.4888, 0.6263], ["O", 0.8704, 0.8758, 0.7052], ["O", 0.7453, 0.0644, 0.961], ["O", 0.7276, 0.8883, 0.7485], ["B", 0.7751, 0.3278, 0.7684], ["O", 0.7762, 0.0621, 0.7754], ["O", 0.3966, 0.4675, 0.7743], ["B", 0.8058, 0.4078, 0.8296], ["B", 0.7019, 0.9358, 0.5034], ["O", 0.2147, 0.1179, 0.9707], ["O", 0.3019, 0.2061, 0.9196], ["B", 0.1835, 0.8174, 0.5532], ["B", 0.978, 0.2964, 0.9228], ["O", 0.2305, 0.8641, 0.8338], ["B", 0.569, 0.6594, 0.8703], ["B", 0.1352, 0.0768, 0.9455], ["O", 0.8055, 0.6527, 0.8091], ["B", 0.7676, 0.7477, 0.5082], ["O", 0.4589, 0.5253, 0.4642], ["O", 0.7972, 0.9017, 0.8086], ["B", 0.5861, 0.3617, 0.541], ["O", 0.142, 0.7571, 0.8801], ["O", 0.2941, 0.6228, 0.7927], ["O", 0.8062, 0.6807, 0.535], ["O", 0.0887, 0.0511, 0.4511], ["B", 0.8082, 0.301, 0.9561], ["O", 0.5261, 0.9438, 0.6873], ["O", 0.327, 0.9238, 0.9713], ["O", 0.2504, 0.944, 0.4531], ["O", 0.6324, 0.2281, 0.6391], ["O", 0.7146, 0.4957, 0.9573], ["B", 0.5354, 0.278, 0.6332], ["B", 0.7728, 0.3713, 0.5243], ["B", 0.3731, 0.852, 0.5457], ["B", 0.886, 0.9324, 0.4777], ["O", 0.6057, 0.9914, 0.5015], ["O", 0.9467, 0.9276, 0.9157], ["O", 0.2767, 0.1303, 0.6248], ["O", 0.3063, 0.6572, 0.8727], ["O", 0.3862, 0.8148, 0.4425], ["B", 0.7954, 0.0978, 0.6776], ["O", 0.7672, 0.7954, 0.6198], ["O", 0.0793, 0.8382, 0.5459], ["B", 0.8474, 0.3584, 0.468], ["O", 0.2683, 0.8629, 0.5335], ["O", 0.6892, 0.8413, 0.6866], ["B", 0.1328, 0.6635, 0.9565], ["B", 0.7732, 0.5296, 0.6056], ["O", 0.5247, 0.389, 0.636], ["O", 0.3933, 0.7944, 0.5775], ["O", 0.2055, 0.7487, 0.5825], ["B", 0.2237, 0.9795, 0.6934], ["B", 0.1645, 0.3981, 0.8259], ["O", 0.7964, 0.2884, 0.5487], ["O", 0.1975, 0.6711, 0.4567], ["O", 0.7515, 0.0791, 0.7115], ["O", 0.5214, 0.5881, 0.557], ["B", 0.387, 0.6849, 0.7924], ["B", 0.6195, 0.5507, 0.9611], ["B", 0.7676, 0.1273, 0.7449], ["O", 0.987, 0.0018, 0.5601], ["B", 0.8855, 0.8521, 0.8233], ["O", 0.8973, 0.1415, 0.6753], ["B", 0.9814, 0.7683, 0.7689], ["O", 0.9674, 0.0658, 0.6203], ["O", 0.9103, 0.9017, 0.9795], ["O", 0.4776, 0.7941, 0.9584], ["B", 0.688, 0.5099, 0.7526], ["O", 0.0277, 0.3346, 0.8918], ["B", 0.989, 0.3854, 0.8607], ["O", 0.4249, 0.1126, 0.763], ["O", 0.0791, 0.521, 0.4661], ["O", 0.579, 0.4859, 0.7554], ["O", 0.0587, 0.4237, 0.8342], ["O", 0.6677, 0.4124, 0.5225], ["O", 0.6985, 0.4487, 0.6141], ["B", 0.4875, 0.5321, 0.7694], ["B", 0.1489, 0.8474, 0.8577], ["O", 0.7891, 0.9816, 0.4859], ["B", 0.5017, 0.9559, 0.5006], ["O", 0.0463, 0.832, 0.6865], ["O", 0.8952, 0.3934, 0.4369], ["B", 0.156, 0.2879, 0.5567], ["O", 0.3679, 0.5076, 0.9077], ["O", 0.9713, 0.8135, 0.8031], ["O", 0.1405, 0.3836, 0.6364], ["O", 0.8906, 0.8521, 0.861], ["O", 0.2664, 0.1424, 0.8596], ["B", 0.2116, 0.0418, 0.6272], ["O", 0.3336, 0.6927, 0.6277], ["O", 0.0757, 0.7919, 0.7504], ["O", 0.7282, 0.6142, 0.7507], ["O", 0.5701, 0.1328, 0.9773]]}, "structure_after_r2scan": {"lattice_angstrom": [[12.272, 0.0, 0.0], [0.0, 12.272, 0.0], [0.0, 0.0, 36.369]], "sites_fractional": [["Ga", 0.0009, 0.981, 0.4149], ["Ga", 0.2517, 0.2863, 0.4206], ["Ga", 0.9805, 0.4885, 0.4253], ["Ga", 0.2591, 0.7245, 0.4146], ["Ga", 0.5147, 0.0286, 0.418], ["Ga", 0.7203, 0.2045, 0.4242], ["Ga", 0.4896, 0.477, 0.4154], ["Ga", 0.7855, 0.7791, 0.4218], ["Sb", 0.111, 0.3807, 0.3778], ["Sb", 0.3634, 0.1334, 0.3814], ["Sb", 0.1326, 0.8607, 0.3765], ["Sb", 0.3846, 0.6132, 0.3721], ["Sb", 0.6359, 0.3628, 0.3812], ["Sb", 0.8733, 0.1197, 0.3804], ["Sb", 0.6245, 0.874, 0.3829], ["Sb", 0.8816, 0.6305, 0.3812], ["Ga", 0.9957, 0.2464, 0.3375], ["Ga", 0.2488, 0.0006, 0.3377], ["Ga", 0.0001, 0.7479, 0.3357], ["Ga", 0.2443, 0.4945, 0.3357], ["Ga", 0.4986, 0.251, 0.3384], ["Ga", 0.7485, 0.9976, 0.3381], ["Ga", 0.5044, 0.7528, 0.3367], ["Ga", 0.7507, 0.5025, 0.3395], ["Sb", 0.125, 0.125, 0.2952], ["Sb", 0.375, 0.375, 0.2952], ["Sb", 0.125, 0.625, 0.2952], ["Sb", 0.375, 0.875, 0.2952], ["Sb", 0.625, 0.125, 0.2952], ["Sb", 0.875, 0.375, 0.2952], ["Sb", 0.625, 0.625, 0.2952], ["Sb", 0.875, 0.875, 0.2952], ["Ga", 0.0, 0.0, 0.2531], ["Ga", 0.25, 0.25, 0.2531], ["Ga", 0.0, 0.5, 0.2531], ["Ga", 0.25, 0.75, 0.2531], ["Ga", 0.5, 0.0, 0.2531], ["Ga", 0.75, 0.25, 0.2531], ["Ga", 0.5, 0.5, 0.2531], ["Ga", 0.75, 0.75, 0.2531], ["Sb", 0.125, 0.375, 0.2109], ["Sb", 0.375, 0.125, 0.2109], ["Sb", 0.125, 0.875, 0.2109], ["Sb", 0.375, 0.625, 0.2109], ["Sb", 0.625, 0.375, 0.2109], ["Sb", 0.875, 0.125, 0.2109], ["Sb", 0.625, 0.875, 0.2109], ["Sb", 0.875, 0.625, 0.2109], ["Ga", 0.0, 0.25, 0.1687], ["Ga", 0.25, 0.0, 0.1687], ["Ga", 0.0, 0.75, 0.1687], ["Ga", 0.25, 0.5, 0.1687], ["Ga", 0.5, 0.25, 0.1687], ["Ga", 0.75, 0.0, 0.1687], ["Ga", 0.5, 0.75, 0.1687], ["Ga", 0.75, 0.5, 0.1687], ["Sb", 0.125, 0.125, 0.1265], ["Sb", 0.375, 0.375, 0.1265], ["Sb", 0.125, 0.625, 0.1265], ["Sb", 0.375, 0.875, 0.1265], ["Sb", 0.625, 0.125, 0.1265], ["Sb", 0.875, 0.375, 0.1265], ["Sb", 0.625, 0.625, 0.1265], ["Sb", 0.875, 0.875, 0.1265], ["Ga", 0.0016, 0.0015, 0.0854], ["Ga", 0.2477, 0.2506, 0.0853], ["Ga", 0.0049, 0.5003, 0.0831], ["Ga", 0.2472, 0.7552, 0.0858], ["Ga", 0.5097, 0.9905, 0.0856], ["Ga", 0.7456, 0.2509, 0.0832], ["Ga", 0.5014, 0.498, 0.0846], ["Ga", 0.7541, 0.7453, 0.0834], ["Sb", 0.136, 0.3802, 0.04], ["Sb", 0.378, 0.1177, 0.0488], ["Sb", 0.1239, 0.878, 0.0423], ["Sb", 0.3743, 0.6313, 0.0465], ["Sb", 0.6131, 0.3682, 0.0398], ["Sb", 0.8845, 0.1291, 0.0431], ["Sb", 0.6382, 0.8748, 0.0396], ["Sb", 0.8818, 0.625, 0.0385], ["Ga", 0.9904, 0.2746, 0.0011], ["Ga", 0.258, 0.003, 0.0045], ["Ga", 0.994, 0.7696, 0.9976], ["Ga", 0.2591, 0.5158, 0.0006], ["Ga", 0.488, 0.2248, 0.0001], ["Ga", 0.788, 0.9837, 0.0008], ["Ga", 0.5222, 0.7251, 0.0061], ["Ga", 0.7691, 0.4733, 0.0038], ["O", 0.5676, 0.2894, 0.5612], ["B", 0.0848, 0.8198, 0.7174], ["B", 0.58, 0.8706, 0.669], ["O", 0.2433, 0.2228, 0.7349], ["B", 0.2754, 0.7709, 0.6009], ["B", 0.2034, 0.1665, 0.8902], ["B", 0.7879, 0.7212, 0.6321], ["O", 0.1488, 0.9791, 0.6573], ["B", 0.2166, 0.5009, 0.5455], ["O", 0.6882, 0.1062, 0.6547], ["B", 0.9606, 0.9484, 0.9501], ["O", 0.1544, 0.2171, 0.5277], ["B", 0.7318, 0.8448, 0.7132], ["B", 0.4259, 0.4899, 0.9429], ["O", 0.049, 0.0138, 0.9588], ["B", 0.456, 0.9067, 0.7222], ["B", 0.3498, 0.4802, 0.4583], ["B", 0.0294, 0.5832, 0.5613], ["O", 0.3199, 0.0061, 0.7987], ["O", 0.8768, 0.7375, 0.6537], ["O", 0.0603, 0.7491, 0.9526], ["B", 0.8335, 0.6036, 0.5468], ["O", 0.2321, 0.0927, 0.4876], ["B", 0.6279, 0.8055, 0.609], ["O", 0.5349, 0.5105, 0.9388], ["B", 0.4185, 0.5317, 0.5436], ["B", 0.6773, 0.1447, 0.9654], ["B", 0.3017, 0.2076, 0.7664], ["O", 0.2554, 0.6771, 0.6951], ["O", 0.4198, 0.9149, 0.5305], ["O", 0.7189, 0.4632, 0.8335], ["O", 0.2945, 0.2152, 0.6733], ["B", 0.1785, 0.0263, 0.4638], ["O", 0.7087, 0.2532, 0.961], ["B", 0.9788, 0.9338, 0.5352], ["O", 0.2038, 0.2753, 0.4676], ["O", 0.7974, 0.5285, 0.5727], ["B", 0.2374, 0.2674, 0.8328], ["O", 0.1786, 0.5202, 0.8048], ["O", 0.5507, 0.7179, 0.9009], ["B", 0.8182, 0.6302, 0.7825], ["O", 0.0555, 0.899, 0.8723], ["O", 0.5605, 0.863, 0.6326], ["O", 0.0775, 0.2875, 0.5797], ["O", 0.3117, 0.5592, 0.5485], ["B", 0.197, 0.1985, 0.4932], ["B", 0.9911, 0.06, 0.5874], ["O", 0.2154, 0.3908, 0.5476], ["O", 0.7394, 0.2186, 0.7472], ["O", 0.451, 0.4264, 0.5397], ["O", 0.3923, 0.8055, 0.7221], ["O", 0.5091, 0.5931, 0.6113], ["B", 0.39, 0.0376, 0.772], ["O", 0.8592, 0.3526, 0.9862], ["O", 0.2701, 0.2558, 0.7974], ["O", 0.256, 0.0497, 0.7071], ["B", 0.1597, 0.554, 0.4603], ["O", 0.4895, 0.5657, 0.8659], ["O", 0.3793, 0.4675, 0.9753], ["O", 0.3783, 0.8288, 0.8121], ["O", 0.3529, 0.3995, 0.4302], ["B", 0.5452, 0.4882, 0.6163], ["B", 0.7353, 0.5722, 0.8393], ["O", 0.1545, 0.6037, 0.9802], ["B", 0.3143, 0.1843, 0.6375], ["O", 0.224, 0.372, 0.8452], ["O", 0.6118, 0.6246, 0.9865], ["O", 0.1857, 0.8737, 0.7113], ["B", 0.6491, 0.1797, 0.6291], ["B", 0.2644, 0.1626, 0.7042], ["O", 0.0252, 0.5768, 0.5992], ["B", 0.3358, 0.8956, 0.4547], ["O", 0.3675, 0.2356, 0.9694], ["B", 0.7413, 0.9302, 0.7733], ["B", 0.3871, 0.5601, 0.8821], ["B", 0.0617, 0.3331, 0.6129], ["O", 0.7767, 0.7105, 0.4664], ["B", 0.6735, 0.2568, 0.5676], ["B", 0.2757, 0.5652, 0.7953], ["O", 0.8827, 0.8988, 0.4397], ["O", 0.9046, 0.6768, 0.7641], ["O", 0.7829, 0.3003, 0.8047], ["B", 0.3113, 0.7559, 0.7086], ["B", 0.4809, 0.7782, 0.9192], ["O", 0.8716, 0.3707, 0.8568], ["O", 0.2565, 0.5119, 0.4752], ["O", 0.7044, 0.4019, 0.7554], ["O", 0.7641, 0.2644, 0.4671], ["B", 0.2244, 0.678, 0.8858], ["O", 0.9935, 0.2855, 0.6379], ["O", 0.2174, 0.669, 0.9228], ["B", 0.2917, 0.1912, 0.9492], ["O", 0.1234, 0.5613, 0.5434], ["O", 0.7484, 0.6177, 0.6285], ["O", 0.3999, 0.8508, 0.909], ["O", 0.0943, 0.0311, 0.5979], ["B", 0.95, 0.9056, 0.8819], ["B", 0.5268, 0.6544, 0.5796], ["B", 0.3832, 0.8638, 0.9472], ["O", 0.8211, 0.4156, 0.4997], ["O", 0.6716, 0.6336, 0.8614], ["O", 0.5836, 0.7486, 0.5812], ["O", 0.0409, 0.2584, 0.9529], ["O", 0.6057, 0.123, 0.4374], ["O", 0.6583, 0.8092, 0.5065], ["B", 0.231, 0.6643, 0.6563], ["B", 0.3007, 0.9083, 0.8161], ["B", 0.9281, 0.1951, 0.6373], ["O", 0.6945, 0.1836, 0.5953], ["O", 0.1244, 0.0998, 0.905], ["O", 0.942, 0.6184, 0.5416], ["O", 0.1535, 0.5945, 0.6485], ["O", 0.4249, 0.9639, 0.4663], ["O", 0.8671, 0.2844, 0.9251], ["O", 0.3904, 0.2374, 0.6181], ["O", 0.946, 0.9145, 0.5004], ["B", 0.9094, 0.7915, 0.6838], ["O", 0.4725, 0.6714, 0.7935], ["O", 0.4538, 0.9656, 0.7525], ["B", 0.0974, 0.5318, 0.6231], ["O", 0.8427, 0.8339, 0.7105], ["O", 0.7513, 0.063, 0.9605], ["O", 0.6855, 0.8816, 0.7446], ["B", 0.7403, 0.3068, 0.7699], ["O", 0.7566, 0.0406, 0.774], ["O", 0.3703, 0.5069, 0.7899], ["B", 0.7929, 0.3789, 0.8312], ["B", 0.6679, 0.9169, 0.4989], ["O", 0.2122, 0.1127, 0.9641], ["O", 0.2801, 0.2127, 0.9123], ["B", 0.1457, 0.84, 0.5592], ["B", 0.9789, 0.2904, 0.9239], ["O", 0.2092, 0.9048, 0.8362], ["B", 0.5698, 0.635, 0.8759], ["B", 0.1232, 0.0791, 0.9417], ["O", 0.8178, 0.6241, 0.8201], ["B", 0.7326, 0.7263, 0.4996], ["O", 0.4495, 0.5266, 0.4623], ["O", 0.7763, 0.866, 0.801], ["B", 0.5517, 0.3791, 0.5386], ["O", 0.1543, 0.7368, 0.8648], ["O", 0.2785, 0.677, 0.79], ["O", 0.7563, 0.6619, 0.5294], ["O", 0.0784, 0.0507, 0.4509], ["B", 0.8087, 0.2977, 0.9565], ["O", 0.5082, 0.9277, 0.6909], ["O", 0.3163, 0.9195, 0.9669], ["O", 0.2316, 0.9321, 0.4531], ["O", 0.5693, 0.248, 0.6407], ["O", 0.7182, 0.494, 0.957], ["B", 0.4797, 0.2995, 0.6272], ["B", 0.7393, 0.3753, 0.5213], ["B", 0.3357, 0.8719, 0.5491], ["B", 0.863, 0.9253, 0.4763], ["O", 0.5797, 0.9835, 0.5031], ["O", 0.9189, 0.9338, 0.9163], ["O", 0.254, 0.1055, 0.6206], ["O", 0.3085, 0.6265, 0.8671], ["O", 0.3627, 0.7982, 0.4422], ["B", 0.7762, 0.12, 0.6768], ["O", 0.7388, 0.8069, 0.6147], ["O", 0.0406, 0.8542, 0.5513], ["B", 0.8238, 0.358, 0.4665], ["O", 0.229, 0.884, 0.5386], ["O", 0.6669, 0.8171, 0.684], ["B", 0.1423, 0.6741, 0.9518], ["B", 0.7336, 0.5387, 0.6027], ["O", 0.4716, 0.4106, 0.6263], ["O", 0.3584, 0.8155, 0.5814], ["O", 0.1701, 0.7774, 0.5898], ["B", 0.1969, 0.9698, 0.6907], ["B", 0.1497, 0.4391, 0.8286], ["O", 0.7583, 0.2969, 0.5479], ["O", 0.1597, 0.6469, 0.44], ["O", 0.776, 0.0675, 0.7102], ["O", 0.4921, 0.6161, 0.5469], ["B", 0.3759, 0.726, 0.7993], ["B", 0.6201, 0.5439, 0.9608], ["B", 0.7574, 0.1099, 0.7443], ["O", 0.9494, 0.0241, 0.5548], ["B", 0.8697, 0.8583, 0.8216], ["O", 0.8637, 0.1827, 0.6677], ["B", 0.974, 0.7593, 0.7735], ["O", 0.9267, 0.1192, 0.6103], ["O", 0.9077, 0.8978, 0.9797], ["O", 0.4688, 0.7878, 0.9584], ["B", 0.664, 0.5011, 0.7652], ["O", 0.0287, 0.3287, 0.8922], ["B", 0.9812, 0.373, 0.8616], ["O", 0.3953, 0.1448, 0.7631], ["O", 0.0654, 0.4996, 0.4658], ["O", 0.5549, 0.5058, 0.7725], ["O", 0.0406, 0.4265, 0.8351], ["O", 0.635, 0.4181, 0.5179], ["O", 0.6519, 0.4626, 0.6087], ["B", 0.4682, 0.5616, 0.7856], ["B", 0.1396, 0.8443, 0.8573], ["O", 0.763, 0.9613, 0.4868], ["B", 0.4738, 0.9533, 0.5006], ["O", 0.0198, 0.805, 0.688], ["O", 0.8733, 0.3919, 0.4355], ["B", 0.1491, 0.3027, 0.5505], ["O", 0.3633, 0.4971, 0.9111], ["O", 0.9623, 0.82, 0.8048], ["O", 0.1164, 0.424, 0.6251], ["O", 0.8671, 0.889, 0.8571], ["O", 0.2095, 0.1791, 0.8532], ["B", 0.1651, 0.0418, 0.6261], ["O", 0.297, 0.7256, 0.635], ["O", 0.0627, 0.7864, 0.7518], ["O", 0.7314, 0.5906, 0.7629], ["O", 0.5742, 0.1254, 0.9768]]}, "definitions": "The barrier for holes is the channel's valence edge less the insulator's, and that for electrons is the insulator's conduction edge less the channel's. By our own rule, the glass's valence edge passes over one filled level for every 20 anions, which in oxides usually puts it 0.2 to 0.7 eV under the highest, and with nitrogen can put it further. Its conduction edge passes over up to as many empty levels that are spread over fewer than ten atoms.", "run_times": ["r²SCAN and HSE06 on the channel's crystal in our DFT code (8 atoms): 64 s on 16 vCPUs (AMD EPYC).", "melt, quench and vibrations of the glass with PET-MAD, 6 runs (130 atoms): 1,594 to 1,760 s each on 4 vCPUs (Intel Xeon).", "r²SCAN relaxation of the glass in our DFT code, 6 runs (130 atoms): 505 to 1,236 s each on 16 vCPUs (AMD EPYC, Intel Xeon).", "levels of the glass in our DFT code, once with HSE06 and twice with dielectric-dependent PBE0, 6 runs (130 atoms): 222 to 370 s each on 16 vCPUs (AMD EPYC, Intel Xeon).", "melt and quench of the insulator on the channel with PET-MAD, 10 runs (300 atoms): 920 to 3,719 s each on 16 vCPUs (AMD EPYC, Intel Xeon).", "r²SCAN relaxation of the stack in our DFT code, 10 runs (300 atoms): 306 to 922 s each on 16 vCPUs (AMD EPYC, Intel Xeon)."]}